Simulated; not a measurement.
{"formula": "Sr3Co2TaO9", "space_group": "C2", "property": "piezoelectric response", "method": {"name": "r²SCAN+U (U = 2.3 eV on Co), from the Berry phases and stresses of strained cells, the Born charges and the vibrations at Γ, at 0 K, with those charges from Berry phases, and with the electronic permittivity in HSE06, in its magnetic order", "program": "dft", "known_error": "In our tests of r²SCAN on three crystals like wurtzite, d₃₃ was 2 to 20% from the measured one, and a soft crystal's coefficients, or those whose electrons' and atoms' parts largely cancel, can be much further off; none of those tests was on a magnet."}, "notes": ["Perturbation theory here doesn't take r²SCAN with spin, so the electronic permittivity, on which k² and g rest in part, is HSE06's. In our tests HSE06's electronic permittivity was 5% below the measured one in MnO, and 7 to 25% below PBEsol+U's in four oxides.", "The coefficients are the independent ones of one domain, in Voigt's notation, with x along a and y in the plane of a and b. e is for a held strain, and d for a free crystal. Both change sign in the inverted crystal.", "The values leave out spin–orbit coupling.", "The remaining notes are on the crystal's structure and ground state.", "In our tests on oxides, the gap in r²SCAN with a U missed measured ones by 0.5 eV on average, and was about as often too wide as too narrow.", "r²SCAN+U can choose the wrong magnetic order, or give one to a crystal that really has none.", "With a U, an order of the d orbitals can distort a crystal far more than it really does."], "values": {"largest_longitudinal_e_C_per_m2": 1.96, "largest_longitudinal_d_pC_per_N": 19.4, "largest_shear_d_pC_per_N": 86.1, "size_of_hydrostatic_d_pC_per_N": 0.2, "largest_longitudinal_g_mV_m_per_N": 42.6, "largest_thickness_coupling_k2_percent": 3.0, "largest_shear_thickness_coupling_k2_percent": 17.8, "largest_clamped_film_e31f_C_per_m2": 4.32, "largest_harvesting_figure_GPa": 33.4, "e_C_per_m2": {"e14": -1.0, "e16": -2.49, "e21": 0.1, "e22": -0.12, "e23": 0.23, "e25": 0.32, "e34": 2.0, "e36": 1.92}, "d_pC_per_N": {"d14": -30.9, "d16": -49.4, "d21": 0.2, "d22": -1.0, "d23": 1.0, "d25": 4.0, "d34": 46.6, "d36": 44.3}, "elastic_constants_GPa": {"C11": 268, "C12": 81.9, "C13": 80.8, "C22": 265, "C23": 83.6, "C33": 280, "C44": 58.3, "C55": 81.8, "C66": 60.6, "C15": 14.5, "C25": 9.1, "C35": 5.7, "C46": -16.3}}, "structure": {"cell": {"a": 9.61, "b": 5.558, "c": 6.805, "beta": 90.55}, "sites": [["Sr", "2a", 0, 0, 0], ["Sr", "4c", 0.1655, 0.5024, 0.3239], ["Co", "4c", 0.1665, 0.5038, 0.8384], ["Ta", "2b", 0, 0.0072, 0.5], ["O", "2a", 0, 0.4853, 0], ["O", "4c", 0.082, 0.7702, 0.6728], ["O", "4c", 0.0845, 0.2717, 0.6658], ["O", "4c", 0.1673, 0.0115, 0.3359], ["O", "4c", 0.2496, 0.2043, 0.9936]], "relaxed_in": "r²SCAN+U (U = 2.3 eV on Co)", "starting_structure": "a calculated one from the Alexandria database"}, "ground_state": {"method": "r²SCAN+U", "program": "dft", "energy_above_hull_meV_per_atom": 34, "magnetic_order": "antiferromagnetic"}, "notes_on_the_results": {"notes": ["The longitudinal e is largest in size along (x, y, z) = (−0.80, 0.58, 0.11), at −1.96 C/m². Of that, −0.48 comes from the electrons with the atoms held, and −1.48 from the atoms' shifts.", "A plate's most nearly longitudinal thickness vibration has a coupling k² of up to 3.0%, with the plate's normal along (x, y, z) = (0.77, 0.64, −0.10). Along it, the static permittivity with the cell held is 57.8, and the stiffness against stretching is 236 GPa. A shear thickness vibration's k² is up to 17.8%, with the normal along (x, y, z) = (0.21, 0.00, 0.98). Its motion is along (x, y, z) = (0.00, 1.00, 0.00), with an e of 1.99 C/m² in size and a stiffness at zero field of 51.6 GPa. The static permittivity along that normal is 40.0.", "In a film that its substrate holds in the plane, the transverse coefficient e₃₁,f, which is the charge on its faces for a stretch in the plane, is up to 4.32 C/m² in size, with the film's normal along (x, y, z) = (−0.80, 0.44, 0.41). With that normal, e₃₁,f is +4.32 C/m² for a stretch along (x, y, z) = (0.59, 0.71, 0.40), against −1.51 for one across that. Of the +4.32, +1.18 comes from the electrons with the atoms held, and +3.14 from the atoms' shifts. The harvesting figure e₃₁,f²/ε is up to 33.4 GPa, with the normal along (x, y, z) = (−0.11, 0.41, 0.91), where e₃₁,f is 3.90 C/m² in size and the film's relative permittivity is 51.5.", "In size, the largest longitudinal d is 19.4 pC/N, along (x, y, z) = (0.81, 0.58, −0.07). The largest voltage coefficient g of a plate with electrodes on its faces, which is d over the free crystal's permittivity, both along its normal, is 42.6 mV m/N, along (x, y, z) = (0.19, 0.61, 0.77). The largest shear coefficient of any cut is 86.1 pC/N in size, with the field along (x, y, z) = (−0.66, 0.00, 0.75), and the shear in the plane normal to the field. The hydrostatic coefficient, which is the polarisation that an equal pressure on all sides gives, is 0.2 pC/N in size. For a field along the polar axis, in whichever sense gives the larger result, the least of the three principal strain coefficients is −1.5 pC/N.", "A comparison in PBEsol, with a U of 3.32 eV on Co, on the crystal relaxed again, gave no result. One of its runs stopped before its end. That relaxation, and any run in PBEsol with phonons or Berry phases, count in this record's times, but not in its values.", "The remaining notes are on the crystal's structure and ground state.", "The crystal's relaxation began in space group P-3m1 with 15 atoms in the primitive cell, and didn't keep that symmetry."]}, "run_times": {"this_property": ["r²SCAN+U finite-difference Γ-point phonons with their ground state (30 atoms, 120 k-points, spin-polarised): 36 min on 16 vCPUs (AMD EPYC).", "r²SCAN+U single point with Berry-phase polarisation, 55 runs (30 atoms, spin-polarised): from 83 s to 5.6 min (both of those: 168 k-points) on 16 vCPUs, summing to 2.8 h.", "HSE06 single point (30 atoms, 24 k-points, spin-polarised): 11 min on 16 vCPUs (Intel Xeon).", "HSE06 DFPT permittivity and Born charges with their ground state (30 atoms, 24 k-points, further k-points of its own for the field's response, spin-polarised): 2.1 h on 32 vCPUs (Intel Xeon).", "PBEsol+U single point, 2 runs (30 atoms, 24 k-points, spin-polarised): 39 to 47 s each on 4 vCPUs (Intel Xeon).", "PBEsol+U single point, 2 runs (30 atoms, spin-polarised): 60 s (128 k-points) and 72 s (120 k-points) on 16 vCPUs (Intel Xeon).", "PBEsol+U search for the lowest filling of the orbitals (30 atoms, 8 k-points, spin-polarised, light settings): 1.8 min on 4 vCPUs (Intel Xeon).", "PBEsol+U relaxation (30 atoms, 60 k-points, spin-polarised, 8 steps): 58 s on 16 vCPUs (Intel Xeon).", "PBEsol+U single point with band energies, 2 runs (30 atoms, 120 k-points, spin-polarised): 24 s (bands at 13 k-points) and 2.4 min (bands at 122 k-points) on 16 vCPUs (Intel Xeon).", "PBEsol+U DFPT Γ-point phonons, permittivity and Born charges with their ground state, unfinished (30 atoms, 120 k-points, spin-polarised): 3.1 h on 16 vCPUs (Intel Xeon).", "Together these used 177 vCPU-hours."]}}